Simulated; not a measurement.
{"material": "amorphous Co₈₂B₁₂Si₆", "nominal_atomic_percent": {"B": 12.0, "Co": 82.0, "Si": 6.0}, "how_its_cells_were_made": "The learned potential PET-OMat-S 1.0 cooled 4 melts of about 100 atoms (starting temperature 2500 to 2700 K) at 68 to 73 K/ps, with its pressure corrected to DFT's, to 45% of their starting temperature, and then to 300 K in a few ps. VASP, in r²SCAN at one k-point, with collinear spin from a ferromagnetic start, then relaxed each glass's atoms and volume at 0 K. So fast a quench leaves more disorder than a real glass has, and the composition may really crystallise or unmix.", "cell": "Number 4 of 4. One cell's values scatter about the glass's.", "atoms_in_the_cell": {"B": 12, "Co": 82, "Si": 6}, "structure": {"method": "A learned potential's quench, relaxed in r²SCAN by VASP.", "cubic_cell_side_angstrom": 10.081, "positions_angstrom": {"B": [[7.01, 5.53, 3.03], [5.39, 2.5, 0.65], [1.55, 8.96, 2.67], [5.74, 3.19, 4.92], [8.05, 1.6, 9.73], [4.57, 8.46, 1.44], [7.42, 6.77, 1.78], [3.71, 1.05, 3.37], [9.31, 0.17, 7.7], [0.97, 7.41, 0.4], [2.63, 3.76, 1.0], [1.7, 1.99, 8.55]], "Co": [[6.29, 7.88, 0.45], [8.86, 0.42, 1.18], [9.55, 6.72, 7.34], [2.9, 9.38, 4.15], [0.96, 9.48, 0.81], [0.68, 4.12, 1.07], [2.44, 7.2, 6.14], [1.62, 1.89, 0.6], [8.75, 8.04, 5.18], [6.48, 7.42, 4.59], [8.88, 3.47, 9.85], [8.95, 3.58, 5.98], [5.75, 1.75, 3.32], [9.99, 1.15, 9.23], [1.77, 3.22, 3.0], [8.63, 4.96, 1.72], [3.8, 2.33, 1.82], [1.06, 7.69, 4.21], [0.53, 8.81, 6.76], [9.8, 8.69, 9.09], [7.58, 9.54, 9.52], [8.04, 1.0, 3.26], [2.05, 10.07, 8.74], [0.77, 6.24, 2.2], [9.55, 9.14, 3.03], [8.24, 4.77, 7.98], [4.77, 8.82, 5.83], [0.16, 5.92, 5.4], [3.59, 8.3, 7.91], [9.82, 2.1, 4.42], [2.22, 1.63, 4.77], [3.42, 5.99, 8.39], [3.79, 3.25, 4.25], [8.19, 2.01, 7.71], [4.63, 1.09, 5.28], [1.08, 0.88, 2.67], [8.16, 8.65, 7.37], [4.38, 4.23, 0.19], [0.67, 1.37, 6.8], [5.86, 5.84, 8.66], [6.04, 0.3, 1.41], [3.2, 10.04, 1.68], [6.3, 4.43, 6.55], [8.79, 0.29, 5.75], [2.92, 7.5, 2.45], [7.18, 6.71, 6.8], [7.57, 3.55, 3.63], [3.75, 1.92, 9.42], [8.85, 6.75, 3.31], [4.6, 9.59, 9.76], [6.78, 9.76, 4.7], [2.2, 5.51, 4.21], [6.53, 3.51, 9.1], [2.27, 5.81, 0.44], [7.93, 5.47, 5.06], [5.44, 5.13, 4.39], [4.39, 0.41, 7.66], [6.62, 0.21, 6.99], [4.99, 9.19, 3.29], [5.9, 8.32, 8.14], [10.01, 5.75, 9.56], [6.14, 1.26, 9.21], [4.91, 6.57, 6.54], [0.21, 3.41, 7.98], [5.58, 2.34, 7.08], [7.96, 6.93, 9.17], [5.59, 3.93, 2.34], [2.59, 9.92, 6.37], [2.98, 2.39, 6.97], [7.26, 2.01, 5.41], [9.97, 4.45, 3.66], [1.47, 7.37, 8.45], [9.12, 7.72, 1.07], [2.88, 8.14, 0.09], [5.47, 6.79, 2.47], [7.27, 2.48, 1.29], [7.29, 8.7, 2.55], [3.51, 5.01, 2.41], [6.63, 5.22, 0.7], [2.23, 3.86, 9.08], [1.28, 3.68, 5.62], [3.54, 4.77, 6.07]], "Si": [[1.46, 5.3, 7.33], [4.05, 7.05, 4.35], [4.39, 3.96, 8.05], [9.47, 2.59, 2.14], [0.72, 9.97, 4.78], [4.46, 6.48, 0.48]]}}, "density": {"method": "The volume that VASP's r²SCAN gave after the learned potential's quench.", "known_error": "Against 31 measured amorphous metals it was 3% high on average, and its root-mean-square error in a change was 9%.", "g_per_cm3": 8.32}}